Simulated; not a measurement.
{"formula": "Gd3O4Cl", "space_group": "Cmcm", "property": "magnetic ordering temperature, exchange couplings and magnons", "method": {"name": "r²SCAN fit to collinear orders' energies, with a classical Monte Carlo", "program": "The DFT code and UppASD 6.0.2", "known_error": "Our tests had too few crystals with such spins to give its error."}, "notes": ["The couplings are from the energies of collinear orders, with the relaxed crystal held. 22 runs were made, in cells of up to 32 atoms. The k-meshes have 20 to 40 points.", "The Curie–Weiss temperature is much rougher than an ordering temperature, and can have the wrong sign where couplings compete.", "A coupling's neighbours are the number of such pairs that an atom of its first site has, on average.", "With the same couplings, quantum spins S would have mean-field and Curie–Weiss temperatures (S + 1)/S times as large as these classical ones.", "The model leaves out the spins' dipolar energy, which matters where they order at a few kelvin.", "An element's sites are numbered as they come in the structure.", "The remaining notes are on the crystal's structure and ground state.", "The gap in r²SCAN is typically 20 to 30% too narrow, by our tests.", "r²SCAN can choose the wrong magnetic order, or give one to a crystal that really has none."], "caution": "Some of these results are doubtful; see the notes after them.", "values": {"neel_temperature_K": 6.0, "mean_field_temperature_K": 14, "curie_weiss_temperature_K": -25, "model_keeps_the_order": true, "magnon_bandwidth_meV": null, "mean_spins_with_what_they_induce_μB": {"Gd1": 7.0, "Gd2": 7.0}, "chief_couplings": [{"pair": "Gd2–Gd2", "distance_Å": 3.52, "neighbours": 1, "spins": "parallel", "J_meV": -1.27}, {"pair": "Gd2–Gd2", "distance_Å": 3.58, "neighbours": 2, "spins": "opposed", "J_meV": -1.23}, {"pair": "Gd2–Gd2", "distance_Å": 4.07, "neighbours": 2, "spins": "parallel", "J_meV": -0.22}, {"pair": "Gd2–Gd2", "distance_Å": 4.81, "neighbours": 1, "spins": "opposed", "J_meV": -0.04}, {"pair": "Gd2–Gd2", "distance_Å": 5.38, "neighbours": 2, "spins": "parallel", "J_meV": 0.0}, {"pair": "Gd2–Gd2", "distance_Å": 6.3, "neighbours": 2, "spins": "opposed", "J_meV": -0.01}, {"pair": "Gd1–Gd2", "distance_Å": 3.57, "neighbours": 4, "spins": "opposed", "J_meV": -1.25}, {"pair": "Gd1–Gd2", "distance_Å": 3.98, "neighbours": 2, "spins": "opposed", "J_meV": -0.07}, {"pair": "Gd1–Gd2", "distance_Å": 4.18, "neighbours": 2, "spins": "parallel", "J_meV": -0.12}, {"pair": "Gd1–Gd2", "distance_Å": 5.69, "neighbours": 4, "spins": "opposed", "J_meV": 0.0}, {"pair": "Gd1–Gd2", "distance_Å": 5.83, "neighbours": 4, "spins": "parallel", "J_meV": 0.0}, {"pair": "Gd1–Gd1", "distance_Å": 4.07, "neighbours": 2, "spins": "parallel", "J_meV": -0.22}, {"pair": "Gd1–Gd1", "distance_Å": 6.26, "neighbours": 4, "spins": "parallel", "J_meV": -0.01}, {"pair": "Gd1–Gd1", "distance_Å": 6.6, "neighbours": 2, "spins": "opposed", "J_meV": -0.01}]}, "structure": {"cell": {"a": 4.065, "b": 11.839, "c": 11.799}, "sites": [["Gd", "4c", 0, 0.3746, 0.25], ["Gd", "8f", 0, 0.3235, 0.6006], ["O", "4c", 0, 0.5591, 0.25], ["O", "4c", 0, 0.7977, 0.25], ["O", "8f", 0, 0.2658, 0.0889], ["Cl", "4a", 0, 0, 0]], "relaxed_in": "r²SCAN", "starting_structure": "a calculated one, made by putting other elements into a structure from the Materials Project or the Crystallography Open Database and relaxing it with the learned potential PET-OMat"}, "ground_state": {"method": "r²SCAN", "program": "dft", "energy_above_hull_meV_per_atom": 8, "magnetic_order": "antiferromagnetic"}, "notes_on_the_results": {"notes": ["They are fitted to E = −Σ J e·e over pairs of unit vectors, so a positive J favours parallel spins. There are 16 couplings, out to 6.6 Å, which take in those of longer bonds. Of the couplings, 2 are too small to tell from none, and taken as none. The fit misses the energies by 0.00 meV per spin, where those energies span 5.1 meV per spin.", "All of one atom's couplings add up to: Gd1 +4.46, Gd2 +3.25 meV. In such a sum each counts as positive where it favours this order. In the model, parallel spins lie 5.1 meV per spin above this order, with the structure held.", "This order isn't quite stable in the model, but cooling it in UppASD finds nothing that is lower by a thousandth of its energy.", "In one direction its order has next to no stiffness, since its layers or chains are hardly coupled or since couplings cancel, and a lone layer or chain of such spins never quite orders. So the Monte Carlo's figure is only an estimate: the temperature at which the order spreads across the finite sample that was simulated, or across one of its layers. Whether and where the real crystal orders would depend on its anisotropy and on quantum fluctuations, which are left out.", "Since this order isn't stable in the model, it has no magnons."]}, "run_times": {"this_property": ["r²SCAN single point, 12 runs (spin-polarised): from 25 s (16 atoms, 40 k-points) to 2.1 min (32 atoms, 20 k-points) on 4 vCPUs (Intel Xeon), summing to 11 min.", "r²SCAN single point, 10 runs (32 atoms, 20 k-points, spin-polarised): 14 to 52 s each on 16 vCPUs, summing to 4.0 min.", "UppASD, classical Heisenberg Monte Carlo temperature scan with the model's ground state (6 spins and 60 couplings per cell, supercells of some thousands of spins): 65 s on 16 vCPUs (AMD EPYC).", "Together these used 2.1 vCPU-hours."]}}